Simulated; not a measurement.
{"formula": "BaMnTeO6", "space_group": "P312", "property": "effective masses", "method": {"name": "r²SCAN+U without spin–orbit coupling or phonons, as the bare bands' conductivity masses, averaged over each edge's carriers at 300 K", "program": "The DFT code and BoltzTraP2 26.3.1"}, "notes": ["A carrier's mass is the harmonic mean over directions.", "The distance to the next band is the least at one k-point, among the states within 0.1 eV of the edge.", "The masses are averaged over magnetic domains.", "The moments are held in their order, which a real crystal may have lost at 300 K. Another order, even of nearly the same energy, can halve or double a heavy mass.", "These masses can depend strongly on the U, and with the same U two codes differed by a quarter in one of our tests. Real carriers in such a crystal may hop as small polarons, which are left out.", "The remaining notes are on the crystal's structure and ground state.", "In our tests on oxides, the gap in r²SCAN with a U missed measured ones by 0.5 eV on average, and was about as often too wide as too narrow.", "r²SCAN+U can choose the wrong magnetic order, or give one to a crystal that really has none."], "caution": "Some of these results are doubtful; see the notes after them.", "structure": {"cell": {"a": 5.115, "c": 5.824}, "sites": [["Ba", "1a", 0, 0, 0], ["Mn", "1d", "1/3", "2/3", 0.5], ["Te", "1f", "2/3", "1/3", 0.5], ["O", "6l", 0.0028, 0.386, 0.6854]], "relaxed_in": "r²SCAN+U (U = 1.7 eV on Mn)", "starting_structure": "a calculated one from the Alexandria database"}, "values": {"electron_mass_mₑ": 13, "electron_masses_by_direction_mₑ": {"in the ab plane": 12, "along c": 16}, "electron_density_of_states_mass_mₑ": 11, "effective_density_of_conduction_states_at_300_K_per_cm3": 9.2e+20, "distance_to_the_next_conduction_band_of_its_spin_eV": 0.12, "hole_mass_mₑ": 17, "hole_masses_by_direction_mₑ": {"in the ab plane": 14, "along c": 31}, "hole_density_of_states_mass_mₑ": 14, "effective_density_of_valence_states_at_300_K_per_cm3": 1.3e+21, "distance_to_the_next_valence_band_of_its_spin_eV": 0.11}, "ground_state": {"method": "r²SCAN+U", "program": "dft", "energy_above_hull_meV_per_atom": 0, "magnetic_order": "antiferromagnetic"}, "notes_on_the_results": {"notes": ["HSE06 puts a band edge in another valley, so the masses may differ from these.", "The magnetic cell is twice as large as the crystal's primitive cell. That folds the bands, so the next band can be the same one, brought from another wavevector."], "on_the_method": {"known_error": "We have no test on magnets or on bands as narrow as its electrons' and holes', whose masses depend strongly on the functional and the U, and whose real carriers often hop as small polarons."}}, "run_times": {"this_property": ["r²SCAN+U single point with band energies, 5 runs (18 atoms, 224 k-points, spin-polarised): from 29 s (bands at 1 k-point) to 85 s (bands at 320 k-points) on 16 vCPUs (AMD EPYC), summing to 5.2 min.", "BoltzTraP2, band interpolation and Boltzmann transport (18 atoms, 18 bands, 309 irreducible k-points): 5 s on 4 vCPUs (Intel Xeon).", "Together these used 83 vCPU-minutes."]}}